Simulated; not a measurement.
{"formula": "Cs2TlInF6", "space_group": "Fm-3m", "property": "electric field gradients and quadrupole couplings", "method": {"name": "r²SCAN", "program": "dft", "known_error": "In our tests on 74 crystals, 83 quadrupole couplings of various elements lay typically 10% from the measured ones, and within 25% four times in five, though small ones can be far off."}, "notes": ["The gradients are for atoms at rest. Vzz is the tensor's principal value of largest size.", "Spin–orbit coupling is left out, which can move the gradients at and beside Tl and In. In our tests it moved some heavy elements' by next to nothing, and Bi's in Bi₂Se₃ by over half.", "The remaining notes are on the crystal's structure and ground state.", "Without spin–orbit coupling, the gap in r²SCAN of a halide of Tl or Pb is typically about 10% too narrow.", "With spin–orbit coupling a gap in r²SCAN is usually too narrow, so it needn't be nearer the real one than the gap without."], "values": {"sites": {"Cs": {"Vzz_1e21_V_per_m2": 0.0}, "Tl": {"Vzz_1e21_V_per_m2": 0.0}, "In": {"Vzz_1e21_V_per_m2": 0.0}, "F": {"Vzz_1e21_V_per_m2": 7.23, "asymmetry": 0.0, "Vzz_axis": "along ⟨100⟩ (towards a neighbouring In)"}}}, "structure": {"cell": {"a": 9.457}, "sites": [["Cs", "8c", 0.25, 0.25, 0.25], ["Tl", "4a", 0, 0, 0], ["In", "4b", 0.5, 0.5, 0.5], ["F", "24e", 0.28, 0, 0]], "relaxed_in": "r²SCAN", "starting_structure": "a calculated one from the Materials Project"}, "ground_state": {"method": "r²SCAN", "program": "dft", "energy_above_hull_meV_per_atom": 0, "magnetic_order": "none"}, "notes_on_the_results": {"notes": ["Among the atoms of F, Vzz lies along 3 different directions.", "By Löwdin's projections, F's p orbital along the axis of Vzz holds 1.80 electrons, and the two across it 1.92 each on average. These counts move charge from anions to cations, so they compare only between sites with like neighbours, and to about 0.03 electron. In our tests an imbalance of under 0.2 electron followed the gradient poorly."]}, "run_times": {"this_property": ["r²SCAN single point with electric field gradients (10 atoms, 6×6×6 k-mesh): 4 s on 4 vCPUs (AMD EPYC).", "r²SCAN single point (10 atoms, 6×6×6 k-mesh): 5 s on 4 vCPUs (AMD EPYC).", "Together these used 36 vCPU-seconds."]}}